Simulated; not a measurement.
{"material": "rutile TiO₂ with 2 Mg for Ti and 4 Sb for Ti in 12 formula units, in the lowest arrangement found, stress-free", "wanted": "its energy against competing phases", "series": ["rutile TiO₂ with 2 Mg for Ti and 4 M for Ti in 12 formula units, in the lowest arrangement found, stress-free: M changes", "rutile TiO₂ with 2 Mg for Ti in 12 formula units, made neutral, in the lowest arrangement found, stress-free: what makes it neutral changes", "rutile TiO₂ with n times 1 Mg for Ti and 2 Sb for Ti, in the lowest arrangement found, stress-free: the share changes", "rutile TiO₂ with 2 M for Ti and 4 Sb for Ti in 12 formula units, in the lowest arrangement found, stress-free: M changes"], "method": "Plane-wave PAW DFT in VASP 6.6.1 (a patched build, r10), at 0 K and without spin, in a neutral periodic cell, Ti₆Mg₂Sb₄O₂₄. It has a cutoff of 600 eV, mostly the GW potentials, a correction for Pulay stress, and 8 k-points, moved a quarter of a step off Γ. The learned potential PET-MAD relaxed all 606 distinct arrangements of the added and missing atoms. It then searched for distortions from 222 shaken starts, and PBEsol relaxed its lowest 8 minima and went on from the lowest. The arrangements had two searches, of which the second and longer favoured symmetric ones, and replaced the first only if PBEsol put it 3 meV per formula unit lower. As the cell repeats, its added Sb and Mg atoms form endless sheets of sites under 4.7 Å apart. Each functional relaxed the atoms and the lattice itself, and went on downhill wherever a vibration at Γ was unstable, alone or with a strain, whose stiffness was taken from the learned potential. So only distortions with this cell's period were tried. Each other phase has its own search and relaxations, in a cell and on a k-mesh of its own. The α-PbO₂-type cell had no test of its vibrations in DFT. For the α-PbO₂-type cell, each functional relaxed PBEsol's lowest form and at least one other, which PBEsol put within 20 meV per formula unit of its lowest, or within 5 meV for each 1% less volume, and which was over 2% denser or the first search's lowest. Each kept its own lowest that was still that phase. HSE06's energies are for the r²SCAN+rVV10 structures, as PBEsol's on a fine k-mesh plus the hybrid's change from it on a coarse one.", "definitions": "A formula unit is that of the undoped host, TiO₂, with its share of any added or missing atoms. Energies have no zero-point or thermal part, and no surfaces. A cell's framework is the bonds of the cations on Ti's sites, up to 1.3 times each one's mean length. The cell counts as its phase while it keeps most of the ideal framework's bonds, gains few others, and keeps roughly its shape, so it may be tilted, distorted, or rebuilt around a dopant. Coordinations are Hoppe's effective ones.", "known_errors": ["Against measurements, where the first method is judged by marks that were set beforehand.", "The enthalpy from undoped rutile to anatase, brookite and α-PbO₂-type TiO₂, in r²SCAN+rVV10, PBEsol, the LDA and HSE06: 3 changes are off by 169%, 287%, 240% and 305% of their mean size (mark 50%); the sign is right in 0, 0, 0 and 0 of 3 (mark 100%). That misses.", "Every method here puts undoped anatase, brookite and α-PbO₂-type TiO₂ below rutile, though all three are measured to lie above it.", "In four cases, finer k-meshes moved these energies by up to 1.5 meV per formula unit (6% of that difference), and HSE06's by up to 4 meV (1% of that one).", "A doped cell is one arrangement, and not an average over them. So the arrangement, and the cell's shape, can decide the sign of a change, and of a trend with the share.", "The learned potential slightly favours polar forms. Of the first 135 cells that were searched again from another seed, two ended lower, by 1 and 4 meV per formula unit. "], "the anatase phase's energy over the rutile one's, in meV per formula unit": {"r²SCAN+rVV10": 128.6, "PBEsol": 65.6, "LDA": 100.7, "HSE06": 44.9, "methods_agree_on_the_sign": "yes"}, "the α-PbO₂-type phase's energy over the rutile one's, in meV per formula unit": {"r²SCAN+rVV10": 8.3, "PBEsol": 11.4, "LDA": 2.3, "HSE06": 30.4, "methods_agree_on_the_sign": "yes"}, "changes": {"from": "rutile TiO₂, stress-free", "the anatase phase's energy over the rutile one's, in meV per formula unit": {"r²SCAN+rVV10": 132.9, "PBEsol": 128.4, "LDA": 135.3, "HSE06": 136.2, "methods_agree_on_the_sign": "yes"}, "the α-PbO₂-type phase's energy over the rutile one's, in meV per formula unit": {"r²SCAN+rVV10": 34.9, "PBEsol": 33.8, "LDA": 30.8, "HSE06": 36.6, "methods_agree_on_the_sign": "yes"}}, "each_phase_in_r²SCAN+rVV10": {"rutile": {"space_group": "Pmmn", "a_b_c_A": [4.623, 4.623, 3.043], "volume_per_formula_unit_A3": 32.52, "mean_bond_A_and_coordination": {"Ti": [1.945, 5.6], "Sb": [1.984, 6.0], "Mg": [2.058, 6.0]}, "framework's_bonds": {"ideal": 72, "lost": 0, "new": 0}, "largest_shift_from_an_ideal_site_A": 0.17, "HSE06_gap_eV": 3.79}, "anatase": {"space_group": "P-1", "a_b_c_A": [3.857, 3.843, 9.694], "volume_per_formula_unit_A3": 35.92, "mean_bond_A_and_coordination": {"Mg": [2.049, 5.9], "Ti": [1.947, 5.7], "Sb": [1.972, 6.0]}, "framework's_bonds": {"ideal": 72, "lost": 0, "new": 0}, "largest_shift_from_an_ideal_site_A": 0.16, "HSE06_gap_eV": 4.64}, "α-PbO₂-type": {"space_group": "P1", "a_b_c_A": [4.58, 5.583, 4.987], "volume_per_formula_unit_A3": 31.88, "mean_bond_A_and_coordination": {"Ti": [1.935, 5.3], "Mg": [2.062, 5.9], "Sb": [1.983, 6.0]}, "framework's_bonds": {"ideal": 72, "lost": 0, "new": 0}, "largest_shift_from_an_ideal_site_A": 0.15, "HSE06_gap_eV": 4.13}}, "run_times": ["a search with the learned potential PET-MAD, 3 runs (36 atoms): 189 to 250 s each on 16 vCPUs (AMD EPYC, Intel Xeon).", "a search with the learned potential PET-MAD, 3 runs (36 atoms): 298 to 489 s each on 32 vCPUs (AMD EPYC, Intel Xeon).", "PBEsol relaxation in VASP, 27 runs (36 atoms): 176 to 1,122 s each on 32 vCPUs (AMD EPYC, Intel Xeon).", "PBEsol forces on displaced atoms in VASP, 14 runs (36 atoms): 1,028 to 2,321 s each on 32 vCPUs (AMD EPYC, Intel Xeon).", "r²SCAN+rVV10 relaxation in VASP, 5 runs (36 atoms): 732 to 1,875 s each on 32 vCPUs (AMD EPYC, Intel Xeon).", "PBEsol permittivity and Born charges by perturbation theory in VASP, 3 runs (36 atoms): 1,720 to 2,640 s each on 32 vCPUs (AMD EPYC, Intel Xeon).", "r²SCAN+rVV10 forces on displaced atoms in VASP, 8 runs (36 atoms): 943 to 1,706 s each on 32 vCPUs (AMD EPYC, Intel Xeon).", "LDA relaxation in VASP, 4 runs (36 atoms): 352 to 691 s each on 32 vCPUs (AMD EPYC).", "LDA forces on displaced atoms in VASP, 5 runs (36 atoms): 491 to 2,501 s each on 32 vCPUs (AMD EPYC, Intel Xeon).", "r²SCAN+rVV10 relaxation under constant forces in VASP (36 atoms): 1,230 s on 32 vCPUs (AMD EPYC).", "r²SCAN+rVV10 levels on a fine mesh in VASP (36 atoms): 757 s on 32 vCPUs (AMD EPYC).", "PBEsol relaxation under constant forces in VASP (36 atoms): 348 s on 32 vCPUs (AMD EPYC).", "PBEsol levels on a fine mesh in VASP, 4 runs (36 atoms): 419 to 599 s each on 32 vCPUs (AMD EPYC, Intel Xeon).", "LDA permittivity and Born charges by perturbation theory in VASP (36 atoms): 2,180 s on 32 vCPUs (AMD EPYC).", "LDA relaxation under constant forces in VASP (36 atoms): 244 s on 32 vCPUs (AMD EPYC).", "LDA levels on a fine mesh in VASP (36 atoms): 410 s on 32 vCPUs (AMD EPYC).", "HSE06 single point in VASP, 3 runs (36 atoms): 992 to 1,451 s each on 32 vCPUs (AMD EPYC, Intel Xeon).", "dielectric-dependent hybrid single point in VASP (36 atoms): 1,502 s on 32 vCPUs (AMD EPYC)."]}